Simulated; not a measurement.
{"formula": "CuAlGeS4", "space_group": "I-4", "property": "point defect", "of": {"defect": "Cu vacancy"}, "method": {"name": "DD-RSH-CAM supercell at one k-point, with the atoms held where r²SCAN left them after a search in PBEsol, and corrected for its size", "program": "VASP 6.6.1, with our DFT code for the band gap and the permittivities, and pydefect 0.10.1 for the correction"}, "notes": ["Charges from +1 to −1 were calculated, in a supercell of 56 atoms whose images lie 10.7 Å apart. There, at one mean-value k-point, away from Γ, VASP relaxed seven defect structures with PBEsol, and then, with r²SCAN, the best at each charge that the defect held. A relaxation stops, often at its first step in the second functional, once it is predicted to gain under 4 meV more in the first or 8 meV in the second, and that gain is counted. One that runs out of steps may have up to 50 meV left. The size correction (after Kumagai and Oba) uses a static permittivity of 7.8 to 9.2 by axis.", "The remaining notes are on the crystal's structure and ground state.", "r²SCAN puts Cu's and Ag's filled d levels too high, so such a compound's gap is typically 0.6 to 1.1 eV too narrow, and can close."], "caution": "Some of these results are doubtful; see the notes after them.", "values": {"host_band_gap_eV": 3.67, "stable_charges": [0, -1], "transition_levels": [{"charges": "0/-1", "above_valence_band_eV": 1.25, "below_conduction_band_eV": 2.42}]}, "structure": {"cell": {"a": 5.338, "c": 10.031}, "sites": [["Cu", "2a", 0, 0, 0], ["Al", "2b", 0, 0, 0.5], ["Ge", "2c", 0, 0.5, 0.25], ["S", "8g", 0.2452, 0.2498, 0.3719]], "relaxed_in": "r²SCAN", "starting_structure": "a calculated one, made by putting other elements into a structure from the Materials Project or the Crystallography Open Database and relaxing it with the learned potential PET-OMat"}, "ground_state": {"method": "r²SCAN", "program": "our DFT code", "energy_above_hull_meV_per_atom": 0, "magnetic_order": "none"}, "notes_on_the_results": {"notes": ["VASP then ran DD-RSH-CAM on two of the defect's structures and on the perfect cell, with the atoms held. Those are the states that were stable in r²SCAN or might become so, and the hybrid hasn't tested any other charge. The valence-band top is the perfect cell's highest level, moved by r²SCAN's step from its k-point to the true top, and the gap of 3.7 eV is DD-RSH-CAM's by our DFT code. DD-RSH-CAM's share of exact exchange falls from 100% at short range to 16% at long range, which is the inverse of the crystal's electronic permittivity, and is half way between at 0.4 Å. In our tests DD-RSH-CAM gives Cu₂O its measured gap, but makes those of CuCl, CuBr and CuI 0.5 to 0.8 eV too wide.", "As the Fermi level rises through the gap, the defect's charge goes from 0 to −1. (0/−1) lies 1.25 eV above the valence-band top and 2.42 eV below the conduction-band bottom. No positive state was found to be stable in the gap.", "Counting from the valence-band top, the study from r²SCAN's energies, in HSE06's gap of 3.0 eV, has (0/−1) shallow, about 0.24 eV from the valence-band top by a hydrogen-like model.", "At a charge of −1, its 4 nearest S (at first 2.30 Å away) move about 0.05 Å inwards. At a charge of 0, with one unpaired electron and 91% of the atoms' spin on one Cu, its 4 nearest S (at first 2.30 Å away) move about 0.05 Å inwards.", "At a charge of 0, DD-RSH-CAM leaves a force of 0.8 eV/Å, net of any in the perfect cell, on an atom, so that state might gain up to some tenths of an eV by relaxing."], "on_the_method": {"known_error": "This sort of defect wasn't checked systematically, but donors' levels deeper than 0.1 eV were 0.4 eV from measured ones on average, and anion vacancies' 0.2 eV."}}, "run_times": {"this_property": ["Our DFT code, r²SCAN DFPT permittivity and Born charges with their ground state (7 atoms, 5×5×5 k-mesh, further k-points of its own for the field's response): 15 s on 16 vCPUs (AMD EPYC).", "Our DFT code, RPA@r²SCAN dielectric matrix at one q-point with its ground state (7 atoms, 4 k-points, 1,283 empty bands, 150 eV screening cutoff): 11 s on 16 vCPUs (AMD EPYC).", "Our DFT code, DD-RSH-CAM single point (7 atoms, 75 k-points): 20 s on 16 vCPUs (Intel Xeon).", "Our DFT code, DD-RSH-CAM's screened stand-in single point with band energies (7 atoms, 75 k-points, bands at 5 k-points): 95 s on 16 vCPUs (Intel Xeon).", "Our DFT code, r²SCAN single point (7 atoms, 75 k-points): 5 s on 4 vCPUs (AMD EPYC).", "Our DFT code, HSE06 single point with band energies (7 atoms, 75 k-points, bands at 5 k-points): 46 s on 16 vCPUs (AMD EPYC).", "Our DFT code, r²SCAN single point with band energies (7 atoms, 128 k-points, bands at 4 k-points): 8 s on 4 vCPUs (Intel Xeon).", "Our DFT code, r²SCAN DFPT Γ-point phonons, permittivity and Born charges with their ground state (7 atoms, 5×5×5 k-mesh, further k-points of its own for the field's response): 20 s on 16 vCPUs (AMD EPYC).", "pydefect, finite-size charge corrections, 7 runs: 2 to 3 s each on 4 vCPUs (AMD EPYC), summing to 16 s.", "Its runs, timed or not, include those on the perfect crystal, and the semilocal search for the defect's structures."]}}